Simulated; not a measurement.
{"formula": "GaVSe3", "space_group": "P2_1/m", "property": "orbital make-up of the electronic states", "method": {"name": "r²SCAN+rVV10, with Löwdin's projections of the states", "program": "our DFT code", "known_error": "In our tests on 61 crystals, our DFT code and VASP agreed within 0.05 eV on a centre and 1 point on a share nine times in ten, but another choice of orbitals often changes a share by 10 to 60% of itself, and typically moves a centre by 0.1 eV, or by 0.3 for an early metal's d and 0.7 for a metal's p."}, "notes": ["Our DFT code projects the states on free atoms' orbitals, made orthogonal by Löwdin's method, and our own script averages over energy, so counts and shares are approximate.", "A shell's centre is the mean energy of the middle 80% of its filled states, over all its element's atoms, and its marks are the means around their 10% and 90% points. Its count includes its share of the bonds, so a formally empty shell has one too.", "Energies are from the valence-band top, and states are counted down to −17 eV. A shell may have gaps between its marks, so its centre is a mean and needn't be a level. Weight in a distant band can pull a mark far out, and the centre too.", "The shares of the highest filled and the lowest empty state are means over any states that are degenerate with them. Those within 0.3 eV can differ, since a flatter band nearby can outweigh that state.", "The rest of the states lies in shells that aren't named, such as most elements' outer s, or in no orbital, as between the atoms. Most metals' empty p shells aren't projected on, so their neighbours' counts and shares take in part of that weight.", "These states are calculated without spin–orbit coupling, which would split Se 4p.", "The remaining notes are on the crystal's structure and ground state.", "Without a U, the gap in r²SCAN+rVV10 of a compound with moments on an open d shell can be several times too narrow.", "r²SCAN+rVV10 can choose the wrong magnetic order, or give one to a crystal that really has none."], "caution": "The crystal's structure or ground state is in some doubt; see the notes after the results.", "structure": {"cell": {"a": 6.265, "b": 3.747, "c": 9.885, "beta": 96.38}, "sites": [["Ga", "2e", 0.0127, 0.25, 0.2729], ["V", "2e", 0.4714, 0.25, 0.863], ["Se", "2e", 0.1694, 0.25, 0.6437], ["Se", "2e", 0.3857, 0.25, 0.2811], ["Se", "2e", 0.7633, 0.25, 0.0454]], "relaxed_in": "r²SCAN+rVV10", "starting_structure": "a calculated one from the Alexandria database"}, "values": {"filled_shells": {"Ga 4s": {"electrons_per_atom": 1.1, "centre_eV": -7.46, "lower_mark_eV": -13.8, "upper_mark_eV": -3.5}, "Ga 4p": {"electrons_per_atom": 1.7, "centre_eV": null, "lower_mark_eV": null, "upper_mark_eV": -1.9}, "V 3d": {"electrons_per_atom": 3.7, "centre_eV": -1.54, "lower_mark_eV": -4.4, "upper_mark_eV": -0.2}, "Se 4p": {"electrons_per_atom": 4.5, "centre_eV": -2.87, "lower_mark_eV": -5.4, "upper_mark_eV": -1.1}}, "shares_within_0.3_eV_of_the_valence_band_top_percent": {"V 3d": 80, "Se 4p": 17, "Ga 4p": 1, "the rest": 2}, "shares_within_0.3_eV_of_the_conduction_band_bottom_percent": {"V 3d": 67, "Se 4p": 26, "Ga 4s": 2, "Ga 4p": 2, "the rest": 2}, "shares_of_the_highest_filled_state_percent": {"V 3d": 66, "Se 4p": 28, "Ga 4p": 4, "the rest": 2}, "shares_of_the_lowest_empty_state_percent": {"V 3d": 61, "Se 4p": 27, "Ga 4s": 7, "Ga 4p": 1, "the rest": 5}}, "ground_state": {"method": "r²SCAN+rVV10", "program": "our DFT code", "energy_above_hull_meV_per_atom": 74, "magnetic_order": "antiferromagnetic"}, "notes_on_the_results": {"notes": ["Part of Ga 4p lies far down, among the s bands, which pull its lower mark down to −13.4 eV, and can pull its centre too, which comes out at −6.35 eV, so neither is given as a value.", "The remaining notes are on the crystal's structure and ground state.", "Another structure of this formula, one built by analogy with a form of GaCrSe₃, in space group Pnma, lies 42 meV per atom below the crystal."]}, "run_times": {"this_property": ["Our DFT code, r²SCAN+rVV10 single point with density of states (20 atoms, 72 k-points, 450-point k-mesh for the density of states, spin-polarised): 91 s on 16 vCPUs (AMD EPYC)."]}}